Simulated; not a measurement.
{"formula": "HfTiNb6", "space_group": "Cmmm", "property": "electric field gradients and quadrupole couplings", "method": {"name": "r²SCAN", "program": "dft", "known_error": "In our tests on 74 crystals, none a known magnet or with a U, 83 quadrupole couplings lay typically 10% from the measured ones, but small ones can be far off, and in four salts with nearly degenerate d orbitals Fe's Mössbauer splittings were mostly 1.6 to 3 times too large."}, "notes": ["The gradients are for atoms at rest. Vzz is the tensor's principal value of largest size. A coupling is the size of eQVzz/h, for the isotope's tabulated quadrupole moment Q (Stone, IAEA, INDC(NDS)-0833, 2021). A site's number counts its element's sites in the structure's order.", "Spin–orbit coupling is left out, which can move the gradients at and beside Hf. In our tests it moved some heavy elements' by next to nothing, and Bi's in Bi₂Se₃ by over half.", "The gradients are those of the magnetic state, whose order, uneven filling of the orbitals or slight distortion can give a site a gradient or an asymmetry that the structure's symmetry forbids. Where it makes a site's atoms differ, the largest is given. An NQR line leaves out the hyperfine field of that order, which would split it."], "caution": "Some of these results are doubtful; see the notes after them.", "values": {"sites": {"Hf": {"Vzz_1e21_V_per_m2": -3.21, "asymmetry": 0.17, "isotope": "177Hf", "quadrupole_coupling_size_MHz": 262, "highest_NQR_line_MHz": 55.9}, "Ti": {"Vzz_1e21_V_per_m2": 1.07, "asymmetry": 0.28, "isotope": "49Ti", "quadrupole_coupling_size_MHz": 6.37, "highest_NQR_line_MHz": 1.35}, "Nb1": {"Vzz_1e21_V_per_m2": 3.32, "asymmetry": 0.9, "Vzz_axis": "towards a neighbouring Hf", "isotope": "93Nb", "quadrupole_coupling_size_MHz": 25.7, "highest_NQR_line_MHz": 3.99}, "Nb2": {"Vzz_1e21_V_per_m2": -4.37, "asymmetry": 0.58, "Vzz_axis": "along b", "isotope": "93Nb", "quadrupole_coupling_size_MHz": 33.8, "highest_NQR_line_MHz": 5.48}, "Nb3": {"Vzz_1e21_V_per_m2": -1.86, "asymmetry": 0.43, "Vzz_axis": "along a", "isotope": "93Nb", "quadrupole_coupling_size_MHz": 14.4, "highest_NQR_line_MHz": 2.37}}}, "structure": {"cell": {"a": 6.631, "b": 9.457, "c": 4.669}, "sites": [["Hf", "2a", 0, 0, 0], ["Ti", "2b", 0.5, 0, 0], ["Nb", "4e", 0.25, 0.25, 0], ["Nb", "4h", 0.2619, 0, 0.5], ["Nb", "4j", 0, 0.2495, 0.5]], "relaxed_in": "r²SCAN", "starting_structure": "a calculated one from the Alexandria database"}, "ground_state": {"method": "r²SCAN", "program": "dft", "energy_above_hull_meV_per_atom": 71, "magnetic_order": "ferromagnetic", "kind_of_order_is_decided_in_this_method": false}, "notes_on_the_results": {"notes": ["By Löwdin's projections, Nb1's d orbitals hold 4.41 electrons, and dxy + dx²−y² − (dxz + dyz)/2 − dz² is −0.05, with z along the axis of Vzz; Nb2's d orbitals hold 4.42 electrons, and dxy + dx²−y² − (dxz + dyz)/2 − dz² is +0.02, with z along the axis of Vzz; Nb3's d orbitals hold 4.38 electrons, and dxy + dx²−y² − (dxz + dyz)/2 − dz² is −0.01, with z along the axis of Vzz. These counts move charge from anions to cations, so they compare only between sites with like neighbours, and to about 0.03 electron. A positive imbalance makes Vzz more positive, but uneven p orbitals, which aren't counted, often outweigh it.", "At Hf and Ti, a coarser mesh of k-points may change the gradient by up to a quarter, or by 0.04 × 10²¹ V/m² where it is small.", "Where the asymmetry is near 1, Vzz's sign and axis say little.", "The remaining notes are on the crystal's structure and ground state.", "The magnetic order is undecided, since the lowest states are too close to rank with confidence. DFT often gives a metal weak moments that the real one lacks, so this one's may not be real."]}, "run_times": {"this_property": ["r²SCAN single point with electric field gradients, 2 runs (8 atoms, spin-polarised): 52 s (1,344 k-points) and 1.7 min (2,744 k-points) on 16 vCPUs (AMD EPYC).", "r²SCAN single point (8 atoms, 672 k-points, spin-polarised): 37 s on 16 vCPUs (AMD EPYC).", "Together these used 51 vCPU-minutes."]}}